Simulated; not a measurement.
{"formula": "ErAuAl", "space_group": "Pnma", "property": "surface energy and work function", "of": {"face": "(1 0 0)", "termination": "Er, with Al at 1.18 Å beneath it as cut"}, "method": {"name": "r²SCAN on a slab", "program": "our DFT code", "known_error": "In our r²SCAN tests, work functions were 0.2 eV too low on average and up to 0.7 (37 faces of 16 crystals), and five elements' mean surface energies within 21% of measurement; compounds' are untested."}, "notes": ["The surface stress is rough: in our test on one face of a metal, it went from 0.8 to 1.9 N/m with the mesh and the thickness.", "The cut parts a slightly buckled plane of atoms, and a face that ends in the whole plane can have very different values.", "The cut breaks 17.6 Er–Al (3.09 to 3.19 Å), 17.6 Er–Au (3.14 to 3.44 Å), 5.9 Au–Al (2.77 Å) and 5.9 Er–Er (3.64 Å) bonds per nm², for the two new faces together.", "The slab is bare and stoichiometric. A learned potential (PET-OMat) chose its cut and starting positions, from which r²SCAN relaxed it. A reconstruction may have been missed, and no other thickness was tried.", "The values leave out spin–orbit coupling.", "The remaining notes are on the crystal's structure and ground state.", "Er is calculated as trivalent, with its 4f electrons held in the core, so their moment and levels are left out. Its PAW file is pslibrary's, regenerated with an added f projector that was set by agreement with VASP.", "The ground state's values with spin–orbit coupling are our DFT code's without it, plus the changes that VASP finds in r²SCAN, since our DFT code can't add it with our PAW files that hold 4f electrons in the core."], "values": {"surface_energy_J_per_m2": 1.48, "work_function_eV": 2.72, "tensile_surface_stress_averaged_over_directions_N_per_m": 0.3, "outer_atoms_move_out_from_slab_middle_A": {"Er": -0.31}}, "structure": {"cell": {"a": 7.1, "b": 4.417, "c": 7.72}, "sites": [["Er", "4c", 0.0083, 0.25, 0.1987], ["Au", "4c", 0.2848, 0.25, 0.9057], ["Al", "4c", 0.1743, 0.25, 0.5783]], "relaxed_in": "r²SCAN", "starting_structure": "a calculated one from the Materials Project", "slab": {"atoms": 24, "thickness_A": 14.2, "surface_cell": {"a": 4.42, "b": 7.72, "gamma": 90.0}}}, "ground_state": {"method": "r²SCAN", "program": "our DFT code", "energy_above_hull_meV_per_atom": 0, "magnetic_order_without_4f_moments": "none"}, "run_times": {"this_property": ["The learned potential PET-OMat, first guess at the structure, which DFT may not use (12 atoms): 9 s on 4 vCPUs (Intel Xeon).", "The learned potential PET-OMat, screening and relaxations of candidate slabs, 3 runs (at most 112 atoms): from 33 s (1 face) to 4.8 min (13 faces) on 16 vCPUs (AMD EPYC), summing to 5.9 min.", "Our DFT code, r²SCAN relaxation in a fixed cell, 3 runs (24 atoms, cell with vacuum): from 32 s (45 k-points, 5 steps) to 57 s (54 k-points, 5 steps) on 16 vCPUs (Intel Xeon), summing to 2.4 min.", "Our DFT code, r²SCAN single point, 6 runs: from 23 s (12 atoms, 936 k-points) to 62 s (12 atoms, 1,014 k-points) on 16 vCPUs (Intel Xeon), summing to 4.3 min.", "Together these used 3.3 vCPU-hours.", "These runs were for 3 cuts of its faces together."]}}